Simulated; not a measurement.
{"formula": "SrMg3Ir", "space_group": "P4/nmm", "property": "plasma frequency and Fermi velocity", "method": {"name": "r²SCAN", "program": "The DFT code and BoltzTraP2 26.3.1", "known_error": "In our tests on 28 metals, its plasma frequencies missed the measured ones by 13% in the median and were mostly too high, most of all in the magnets Fe and FeSn, at 1.7 and 2.6 times the measured."}, "notes": ["BoltzTraP2 interpolated the bands from 210 irreducible k-points. The sums over the Fermi surface are at 300 K, without spin–orbit coupling. The plasma frequency is Drude's, unscreened. All electrons are taken to have one mean free path λ, which isn't calculated. Correlations that make electrons heavier are left out."], "caution": "The crystal's structure or ground state is in some doubt; see the notes after the results.", "values": {"plasma_frequency_eV": 4.32, "rms_fermi_velocity_1e5_m_per_s": 6.19, "resistivity_times_mean_free_path_1e-16_ohm_m2": 17.6, "lowest_plasma_frequency_eV": 4.05, "highest_plasma_frequency_eV": 4.45, "resistivity_times_mean_free_path_along_best_axis_1e-16_ohm_m2": 16.9, "resistivity_times_mean_free_path_along_worst_axis_1e-16_ohm_m2": 19.2}, "structure": {"origin_choice": 2, "cell": {"a": 7.123, "c": 5.082}, "sites": [["Sr", "2a", 0.75, 0.25, 0], ["Mg", "2c", 0.25, 0.25, 0.0538], ["Mg", "4e", 0, 0, 0.5], ["Ir", "2c", 0.25, 0.25, 0.5551]], "relaxed_in": "r²SCAN", "starting_structure": "a calculated one from the Open Quantum Materials Database"}, "ground_state": {"method": "r²SCAN", "program": "dft", "energy_above_hull_meV_per_atom": 39, "magnetic_order": "none"}, "notes_on_the_results": {"notes": ["The plasma frequency is 4.45 eV in the ab plane and 4.05 along c, with a root mean square of 4.32. On their own k-mesh, these sums have 0.48 states per eV and atom at the Fermi level.", "The resistivity times λ is 16.9 × 10⁻¹⁶ Ω m² in the ab plane and 19.2 along c, with a harmonic mean of 17.6.", "The remaining notes are on the crystal's structure and ground state.", "The crystal's relaxation moved far from the starting structure."]}, "run_times": {"this_property": ["r²SCAN single point with band energies (10 atoms, 160 k-points, bands at 42 k-points): 10 s on 4 vCPUs (AMD EPYC).", "r²SCAN single point with band energies, 4 runs (10 atoms, 160 k-points): from 9 s (bands at 90 k-points) to 13 s (bands at 320 k-points) on 16 vCPUs (AMD EPYC), summing to 44 s.", "BoltzTraP2, band interpolation and Boltzmann transport, 3 runs (10 atoms): from 5 s (5 bands, 42 irreducible k-points) to 6 s (6 bands, 210 irreducible k-points) on 4 vCPUs (AMD EPYC), summing to 17 s.", "Together these used 14 vCPU-minutes."]}}